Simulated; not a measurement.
{"material": "perovskite SrHfO₃ with 1 La for Sr and 1 Li for Sr in 8 formula units, in the lowest arrangement found, stress-free", "wanted": "its permittivity, soft modes and gap, as a capacitor's dielectric", "series": ["perovskite SrMO₃ with 1 La for Sr and 1 Li for Sr in 8 formula units, in the lowest arrangement found, stress-free: M changes", "perovskite SrHfO₃ with 1 La for Sr in 8 formula units, made neutral, in the lowest arrangement found, stress-free: what makes it neutral changes", "perovskite SrHfO₃ with 1 M for Sr and 1 Li for Sr in 8 formula units, in the lowest arrangement found, stress-free: M changes", "perovskite SrHfO₃ with 1 La for Sr and 1 M for Sr in 8 formula units, in the lowest arrangement found, stress-free: M changes", "perovskite AHfO₃ with 1 La for A and 1 Li for A in 8 formula units, in the lowest arrangement found, stress-free: A changes"], "method": "Plane-wave PAW DFT in VASP 6.6.1 (a patched build, r10), at 0 K and without spin, in a neutral periodic cell, Sr₆LaLiHf₈O₂₄. It has a cutoff of 600 eV, mostly the GW potentials, a correction for Pulay stress, and 8 k-points, moved a quarter of a step off Γ. The learned potential PET-MAD relaxed all 3 distinct arrangements of the added and missing atoms. It then searched for distortions from 40 shaken starts, and PBEsol relaxed its lowest 3 minima and went on from the lowest. Each functional relaxed the atoms and the lattice itself, and went on downhill wherever a vibration at Γ was unstable, alone or with a strain, whose stiffness was taken from the learned potential. So only distortions with this cell's period were tried. Force constants are by central differences: along all 117 directions in PBEsol, and along the soft and polar ones (20 in r²SCAN+rVV10 and 22 in the LDA) in the others, with PBEsol's between the rest. Optical permittivities and Born charges are by perturbation theory, which VASP doesn't have for meta-GGAs. So each permittivity that is labelled r²SCAN+rVV10 has that functional's structure and forces, but PBEsol's optical part and Born charges on that structure. For fields of 1 MV/cm, the atoms are relaxed at fixed strain under the field's forces on their zero-field Born charges, with the symmetry that the field leaves. Gaps are on a finer mesh through Γ. A hybrid's is for the r²SCAN+rVV10 structure, as PBEsol's gap there plus the hybrid's change from it on a coarse mesh. The dielectric-dependent hybrid is PBE0 with its share of exact exchange set to 1 over PBEsol's mean optical permittivity there.", "definitions": "Permittivities are relative and at fixed strain, for one domain with classical ions at 0 K, and have no part from moving walls, hopping defects or carriers. a, b and c are the conventional axes of the ideal perovskite structure, as this cell deforms them. Where it shears them, values along a, b and c are along the three perpendicular directions that lie nearest to them. A mean is a third of the trace. A numerical range is for every force constant being 0.1 eV/Å² stiffer or softer, and a permittivity is given as over a value where a direction that carries a dipole is too flat to resolve. The permittivity between two fields is the change in electric displacement over the change in field, each applied to the relaxed cell. An axis's soft mode is the lowest transverse vibration that gives at least a tenth of the ions' permittivity along it, or else the one that gives most. Where several give about a tenth, a slight change in the forces can change which that is. A negative frequency is an imaginary one. A polar distortion is one that allows a polarisation which the ions on their ideal sites wouldn't, and may be only a dopant's off-centring. Shifts are from the nearest ideal sites, less the anions' mean shift. Their polarisation has no part from the electrons, and includes that of the atoms that move around a dopant or vacancy, which isn't ferroelectricity. Space groups hold within 0.012 Å, and coordinations are Hoppe's effective ones. A cell's framework is the bonds of the cations on Hf's sites, up to 1.3 times each one's mean length. The cell counts as its phase while it keeps most of the ideal framework's bonds, gains few others, and keeps roughly its shape, so it may be tilted, distorted, or rebuilt around a dopant.", "known_errors": ["Against measurements, where the first method is judged by marks that were set beforehand. In these checks alone, a cell with any polar distortion counts as having a 1/ε of 0, since none of the measured crystals is ferroelectric.", "1/ε of zirconates, hafnates, scandates and like perovskites at room temperature, in r²SCAN+rVV10, PBEsol and the LDA: 22 values are off by a mean 10%, 13% and 11%, or with signs −2.5%, −8% and −2.3% (mark 20%). That passes.", "1/ε between undoped oxides or their axes, in r²SCAN+rVV10, PBEsol and the LDA: 20 changes are off by 23%, 24% and 26% of their mean size (mark 50%); the sign is right in 20, 20 and 20 of 20 (mark 80%). That passes. Scored again afterwards, with each polar cell's own permittivity: 20 changes are off by 24%, 26% and 26% of their mean size; the sign is right in 20, 19 and 20 of 20.", "1/ε with doping or alloying, in rutile, perovskites and MgO, where Al in rutile has only a sign, in r²SCAN+rVV10, PBEsol and the LDA: 7 changes are off by 132%, 122% and 136% of their mean size (mark 50%); the sign is right in 8, 5 and 7 of 10 (mark 80%). That misses. Scored again afterwards, with each polar cell's own permittivity: 7 changes are off by 62%, 72% and 63% of their mean size; the sign is right in 8, 6 and 7 of 10.", "The permittivity in a field has no check against measurements for such oxides.", "Undoped oxides' soft modes at room temperature, in r²SCAN+rVV10, PBEsol and the LDA: 11 values are off by a mean 17%, 27% and 15%, or with signs −14%, −27% and −9% (mark 15%). That misses.", "Undoped oxides' lattice constants at room temperature, in r²SCAN+rVV10, PBEsol and the LDA: 12 values are off by a mean 0.2%, 0.3% and 1.2%, or with signs −0.2%, −0.3% and −1.2% (mark 0.5%). That passes.", "Undoped oxides' optical permittivity, which for the first method is PBEsol's on its structure, in r²SCAN+rVV10, PBEsol and the LDA: 7 values are off by a mean 15%, 16% and 15%, or with signs 15%, 16% and 15% (mark 10%). That misses.", "Undoped oxides' gaps, mostly optical ones, in HSE06, the dielectric-dependent hybrid, r²SCAN+rVV10, PBEsol and the LDA: 18 values are off by a mean 8%, 6%, 29%, 42% and 40%, or with signs −2.6%, 3.0%, −29%, −42% and −40% (mark 10%); 11 changes are off by 38%, 20%, 38%, 48% and 43% of their mean size (mark 50%); the sign is right in 10, 11, 10, 9 and 10 of 11 (mark 80%). That passes.", "A ferroelectric cell's permittivity is that of one frozen domain. So a dopant or strain that makes it more polar can lower it here, and yet raise it at room temperature, by bringing the Curie point nearer. No such permittivity has a check against measurements.", "A finer k-mesh moved a soft mode's force constant by up to 0.1 eV/Å² in rutile, anatase and SrTiO₃, which is about 3% of a permittivity of 100, and 30% of one of 1,000. Equivalent axes can differ by as much. Four cases were repeated whole on finer meshes, which moved their gaps by under 1%.", "In the first 63 repeats in Quantum ESPRESSO, with other potentials, PBEsol's 1/ε differed by a median 3%. Soft crystals differed more: KTaO₃'s permittivity was about 330 here and 2,500 there, and BaO's 109 and 75.", "A doped cell is one arrangement, and not an average over them. So the arrangement, and the cell's shape, can decide the sign of a change, and of a trend with the share.", "The learned potential slightly favours polar forms. Of the first 135 cells that were searched again from another seed, two ended lower, by 1 and 4 meV per formula unit. "], "static_permittivity_along_a_b_c": {"r²SCAN+rVV10": [25.5, 31.7, 25.7], "PBEsol": [27.6, 35.1, 27.2], "LDA": [25.9, 31.2, 25.0]}, "mean_static_permittivity": {"r²SCAN+rVV10": 27.6, "PBEsol": 30.0, "LDA": 27.4}, "optical_permittivity_along_a_b_c": {"PBEsol on the r²SCAN+rVV10 structure": [4.45, 4.48, 4.45], "PBEsol": [4.44, 4.47, 4.45], "LDA": [4.46, 4.5, 4.47]}, "along b (the most polarisable axis in PBEsol)": {"static_permittivity's_numerical_range": {"r²SCAN+rVV10": [29.8, 34.6], "PBEsol": [32.6, 39.4], "LDA": [29.6, 33.6]}, "permittivity_between_fields_of_±1_MV_per_cm": {"r²SCAN+rVV10": 31.6, "PBEsol": 35.1, "LDA": 31.4}, "polarisation_gained_in_each_field_uC_per_cm2": {"r²SCAN+rVV10": [2.74, 2.68], "PBEsol": [3.03, 3.01], "LDA": [2.74, 2.64]}, "energy_stored_in_each_field_J_per_cm3": {"r²SCAN+rVV10": [1.36, 1.34], "PBEsol": [1.52, 1.5], "LDA": [1.38, 1.31]}}, "soft_mode_along_a_b_c_per_cm": {"r²SCAN+rVV10": [190, 92, 238], "PBEsol": [182, 60, 231], "LDA": [185, 91, 238]}, "its_share_of_the_ions'_permittivity": {"r²SCAN+rVV10": [0.12, 0.15, 0.12], "PBEsol": [0.16, 0.1, 0.13], "LDA": [0.19, 0.23, 0.11]}, "the_cell's_lowest_and_highest_optical_vibration_per_cm": {"PBEsol": [60, 808]}, "gap_eV": {"r²SCAN+rVV10": 4.84, "PBEsol": 4.28, "LDA": 4.28, "HSE06": 5.94, "dielectric-dependent hybrid": 6.45}, "dielectric-dependent_hybrid's_share_of_exact_exchange": 0.224, "space_group": {"r²SCAN+rVV10": "Pm, with a polar distortion", "PBEsol": "Pm, with a polar distortion", "LDA": "Pm, with a polar distortion"}, "a_b_c_A": {"r²SCAN+rVV10": [4.063, 4.058, 4.062], "PBEsol": [4.059, 4.054, 4.06], "LDA": [4.024, 4.019, 4.027]}, "angles_deg": {"r²SCAN+rVV10": [89.4, 90.0, 90.0], "PBEsol": [89.2, 90.0, 90.0], "LDA": [89.2, 90.0, 90.0]}, "volume_per_formula_unit_A3": {"r²SCAN+rVV10": 66.97, "PBEsol": 66.8, "LDA": 65.11}, "mean_polar_shift_of_Hf_along_a_b_c_A": {"r²SCAN+rVV10": [0.0, 0.025, 0.04], "PBEsol": [0.0, 0.027, 0.043], "LDA": [0.0, 0.025, 0.045]}, "polarisation_of_the_ions'_shifts_by_formal_charges_uC_per_cm2": {"r²SCAN+rVV10": 10.7, "PBEsol": 11.7, "LDA": 12.0}, "mean_angle_at_the_anions_that_join_octahedra_deg": {"r²SCAN+rVV10": 155.0, "PBEsol": 154.3, "LDA": 153.4}, "what_explains_them_in_r²SCAN+rVV10": {"by_element": {"Sr": {"mean_bond_A": 2.658, "shortest_bond_A": 2.472, "coordination": 8.0, "largest_shift_A": 0.24, "mean_PBEsol_born_charge_along_a_b_c_e": [2.49, 2.46, 2.56]}, "La": {"mean_bond_A": 2.567, "shortest_bond_A": 2.424, "coordination": 7.5, "largest_shift_A": 0.24, "mean_PBEsol_born_charge_along_a_b_c_e": [3.94, 4.33, 3.8]}, "Li": {"mean_bond_A": 2.142, "shortest_bond_A": 2.074, "coordination": 3.4, "largest_shift_A": 0.8, "mean_PBEsol_born_charge_along_a_b_c_e": [1.18, 1.25, 1.07]}, "Hf": {"mean_bond_A": 2.078, "shortest_bond_A": 2.037, "coordination": 6.0, "largest_shift_A": 0.08, "mean_PBEsol_born_charge_along_a_b_c_e": [5.66, 5.69, 5.59]}, "O": {"largest_shift_A": 0.52, "mean_PBEsol_born_charge_along_a_b_c_e": [-2.73, -2.75, -2.71]}}, "framework's_bonds": {"ideal": 48, "lost": 0, "new": 0}, "valence_edge": {"over_the_mean_potential_at_the_oxygen_cores_eV": 121.55, "elements'_shares": {"O": 0.94}}, "conduction_edge": {"over_the_mean_potential_at_the_oxygen_cores_eV": 126.4, "elements'_shares": {"Hf": 0.8, "Sr": 0.11, "O": 0.06}}}, "changes": {"from": "perovskite SrHfO₃, stress-free", "1000 over the mean static permittivity": {"r²SCAN+rVV10": -0.2, "PBEsol": 0.0, "LDA": 0.5, "methods_agree_on_the_sign": "too close to tell"}, "the permittivity between fields of ±1 MV/cm along the most polarisable axis": {"r²SCAN+rVV10": 3.5, "PBEsol": 3.7, "LDA": 2.2, "methods_agree_on_the_sign": "yes"}, "the gap, in eV": {"r²SCAN+rVV10": 0.06, "PBEsol": 0.1, "LDA": 0.14, "HSE06": 0.08, "dielectric-dependent hybrid": 0.06, "methods_agree_on_the_sign": "yes"}}, "r²SCAN+rVV10_structure": {"cell_A": [[8.127, 0.0, 0.0], [0.0, 8.115, 0.044], [0.0, 0.044, 8.124]], "fractional_positions": {"Sr": "0.0000 0.0196 0.0049; 0.0000 0.5107 0.0212; 0.0000 0.5114 0.5140; 0.5000 0.9813 0.9856; 0.5000 0.9921 0.4872; 0.5000 0.4820 0.4934", "La": "0.0000 0.0149 0.5196", "Li": "0.5000 0.5656 0.0655", "Hf": "0.2538 0.2534 0.2450; 0.2538 0.2523 0.7531; 0.2493 0.7512 0.2503; 0.2533 0.7424 0.7547; 0.7462 0.2534 0.2450; 0.7462 0.2523 0.7531; 0.7507 0.7512 0.2503; 0.7467 0.7424 0.7547", "O": "0.2000 0.2736 0.9973; 0.0000 0.1993 0.2829; 0.2921 0.0003 0.2137; 0.2787 0.2094 0.4965; 0.0000 0.2588 0.6996; 0.2141 0.9956 0.7774; 0.2987 0.7100 0.0018; 0.0000 0.7829 0.2030; 0.2058 0.5007 0.2818; 0.2057 0.7903 0.4992; 0.0000 0.7117 0.7852; 0.2682 0.4973 0.6971; 0.8000 0.2736 0.9973; 0.5000 0.3064 0.2225; 0.7079 0.0003 0.2137; 0.7213 0.2094 0.4965; 0.5000 0.2102 0.7743; 0.7859 0.9956 0.7774; 0.7013 0.7100 0.0018; 0.5000 0.7161 0.2940; 0.7942 0.5007 0.2818; 0.7943 0.7903 0.4992; 0.5000 0.7837 0.7114; 0.7318 0.4973 0.6971"}}, "run_times": ["a search with the learned potential PET-MAD (40 atoms): 189 s on 16 vCPUs (AMD EPYC).", "PBEsol relaxation in VASP, 4 runs (40 atoms): 257 to 704 s each on 32 vCPUs (AMD EPYC, Intel Xeon).", "PBEsol forces on displaced atoms in VASP, 8 runs (40 atoms): 1,225 to 2,401 s each on 32 vCPUs (AMD EPYC, Intel Xeon).", "r²SCAN+rVV10 relaxation in VASP (40 atoms): 802 s on 32 vCPUs (AMD EPYC).", "PBEsol permittivity and Born charges by perturbation theory in VASP, 2 runs (40 atoms): 1,796 to 1,876 s each on 32 vCPUs (AMD EPYC).", "r²SCAN+rVV10 forces on displaced atoms in VASP, 6 runs (40 atoms): 841 to 1,113 s each on 32 vCPUs (AMD EPYC, Intel Xeon).", "r²SCAN+rVV10 relaxation under constant forces in VASP, 2 runs (40 atoms): 1,307 to 2,015 s each on 32 vCPUs (AMD EPYC, Intel Xeon).", "r²SCAN+rVV10 levels on a fine mesh in VASP (40 atoms): 982 s on 32 vCPUs (AMD EPYC).", "PBEsol relaxation under constant forces in VASP, 2 runs (40 atoms): 264 to 469 s each on 32 vCPUs (AMD EPYC, Intel Xeon).", "PBEsol levels on a fine mesh in VASP, 2 runs (40 atoms): 587 to 619 s each on 32 vCPUs (AMD EPYC).", "LDA relaxation in VASP (40 atoms): 844 s on 32 vCPUs (AMD EPYC).", "LDA forces on displaced atoms in VASP, 4 runs (40 atoms): 308 to 892 s each on 32 vCPUs (AMD EPYC, Intel Xeon).", "LDA permittivity and Born charges by perturbation theory in VASP (40 atoms): 2,025 s on 32 vCPUs (AMD EPYC).", "LDA relaxation under constant forces in VASP, 2 runs (40 atoms): 259 to 336 s each on 32 vCPUs (AMD EPYC).", "LDA levels on a fine mesh in VASP (40 atoms): 442 s on 32 vCPUs (AMD EPYC).", "HSE06 single point in VASP (40 atoms): 1,213 s on 32 vCPUs (AMD EPYC).", "dielectric-dependent hybrid single point in VASP (40 atoms): 1,043 s on 32 vCPUs (Intel Xeon)."]}